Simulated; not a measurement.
{"material": "amorphous Hf₀.₆Si₀.₄O₂ on GaAs", "family": "amorphous insulators on silicon, germanium and other cubic channels", "design": {"channel": "GaAs", "host": "Hf", "guest": "Si", "share": 0.4, "nitrogen": 0}, "what": "one cell of amorphous Hf₀.₆Si₀.₄O₂", "formula": "Hf21O70Si14", "method": "Quenched from the melt with the learned potential PET-MAD, which also gave the vibrations, and relaxed with its cell in r²SCAN (our DFT code). The gap with vibrations is from one snapshot, so its difference from the gap at rest is noisy. A gap is at Γ. It passes over one filled level for every 20 anions, and up to as many empty ones that are spread over fewer than ten atoms. The optical permittivity is from r²SCAN in VASP.", "check_against_measurements": {"summary": "This method failed its check, against internal photoemission from one group on 12 channels and photoemission from seven groups on silicon. Between channels, a change in the insulator's conduction edge over the channel's valence edge was 0.68 eV off (root mean square), where 0.5 was allowed and predicting no change gives 0.70. A change of insulator was 0.69 eV off for electrons, against 0.64, and 0.87 for holes, against 0.92. Without silica, both were about twice as far off as predicting no change. Against internal photoemission, the conduction edges of insulators other than silica lay 0.5 eV too low on silicon, on average, and 0.5 eV too high on germanium. Barriers for holes were 0.7 eV too high on average, and Al₂O₃'s and HfO₂'s on silicon 0.9 to 2.3 eV too high. Nine of the alloy channels weren't compared, SiGe among them. The channel's gap, which the barrier for electrons subtracts, is unchecked, as are the density, the permittivity and the bonds.", "properties": {}}, "caveats": ["By our own rule, a cell is partly crystallised if its cations' strongest Bragg peak is over half a perfect crystal's. Glassy ones have 0.15 to 0.4 of it, and some lie between.", "The hybrid's gaps of these glasses can miss those of real films by about 2 eV either way. Silica's is 9.9 eV against a measured 8.9 (Afanas'ev and Stesmans, 2000)."], "quench_ps": 13.8, "partly_crystallised": false, "density_g_cm3": 6.042, "optical_permittivity_zz": 3.193, "gap_ev": {"r2scan": 5.042, "hse06": 6.182, "dielectric_dependent_pbe0": 7.584, "dielectric_dependent_pbe0_with_vibrations": 7.443}, "cations": {"Hf": {"anions_around": 6.143, "median_bond_angstrom": 2.113}, "Si": {"anions_around": 4.0, "median_bond_angstrom": 1.627}}, "largest_force_left_ev_angstrom": 0.032, "structure_from_learned_potential": {"lattice_angstrom": [[11.315, 0.0, 0.0], [0.0, 11.315, 0.0], [0.0, 0.0, 11.315]], "sites_fractional": [["Hf", 0.1609, 0.2907, 0.6243], ["O", 0.9059, 0.8597, 0.7208], ["Hf", 0.2777, 0.8157, 0.0347], ["Si", 0.0299, 0.3271, 0.8722], ["Hf", 0.748, 0.67, 0.4292], ["O", 0.3534, 0.183, 0.5301], ["O", 0.0964, 0.208, 0.9145], ["Si", 0.8526, 0.7639, 0.8137], ["Si", 0.1603, 0.9555, 0.3948], ["O", 0.6127, 0.6448, 0.5504], ["Si", 0.0334, 0.693, 0.1493], ["O", 0.5726, 0.3288, 0.1913], ["O", 0.5256, 0.1741, 0.6919], ["O", 0.714, 0.1463, 0.8062], ["O", 0.4886, 0.554, 0.2292], ["O", 0.0944, 0.2514, 0.1976], ["O", 0.6277, 0.7056, 0.0445], ["Hf", 0.3834, 0.0725, 0.1032], ["O", 0.1107, 0.6166, 0.2499], ["O", 0.2403, 0.9848, 0.0147], ["O", 0.3413, 0.6931, 0.1532], ["Hf", 0.1995, 0.2864, 0.0658], ["O", 0.6889, 0.7284, 0.2719], ["Hf", 0.6209, 0.59, 0.9004], ["Hf", 0.2958, 0.2035, 0.3611], ["O", 0.5413, 0.1301, 0.0524], ["Si", 0.4183, 0.9457, 0.3961], ["O", 0.4345, 0.8918, 0.1101], ["O", 0.2556, 0.4463, 0.0994], ["O", 0.7443, 0.3139, 0.624], ["O", 0.7721, 0.497, 0.9212], ["O", 0.0468, 0.0165, 0.4633], ["O", 0.9225, 0.6096, 0.1003], ["O", 0.9739, 0.3457, 0.586], ["Hf", 0.9533, 0.5032, 0.6801], ["O", 0.7135, 0.0006, 0.3569], ["O", 0.4704, 0.4598, 0.5214], ["Si", 0.3361, 0.4718, 0.4757], ["Hf", 0.7238, 0.3179, 0.8272], ["O", 0.7134, 0.1711, 0.2105], ["O", 0.0649, 0.6016, 0.5963], ["O", 0.3243, 0.2215, 0.1845], ["Hf", 0.5117, 0.7479, 0.1919], ["Hf", 0.8663, 0.4512, 0.0659], ["O", 0.5202, 0.9714, 0.4936], ["Hf", 0.5914, 0.785, 0.665], ["O", 0.1188, 0.1216, 0.6918], ["O", 0.4985, 0.6526, 0.7842], ["Hf", 0.0133, 0.9905, 0.6406], ["O", 0.2486, 0.663, 0.7426], ["O", 0.9196, 0.675, 0.4139], ["O", 0.9035, 0.127, 0.621], ["O", 0.4575, 0.8215, 0.3393], ["Si", 0.6636, 0.9721, 0.4843], ["Si", 0.774, 0.0377, 0.2344], ["O", 0.2893, 0.9485, 0.4604], ["O", 0.2737, 0.5939, 0.4186], ["O", 0.357, 0.7944, 0.888], ["O", 0.9541, 0.6549, 0.7974], ["O", 0.7126, 0.4887, 0.171], ["Si", 0.3734, 0.7264, 0.7642], ["O", 0.1391, 0.829, 0.3369], ["O", 0.7189, 0.2885, 0.0097], ["O", 0.8913, 0.3585, 0.2182], ["Si", 0.5706, 0.4711, 0.146], ["Hf", 0.0989, 0.7482, 0.7242], ["O", 0.8516, 0.2437, 0.4207], ["O", 0.3128, 0.1793, 0.9705], ["O", 0.9486, 0.7997, 0.1922], ["O", 0.8977, 0.3318, 0.8158], ["O", 0.736, 0.9443, 0.1357], ["Hf", 0.0187, 0.1718, 0.3269], ["O", 0.0932, 0.8225, 0.5665], ["Hf", 0.749, 0.3472, 0.3042], ["Hf", 0.7925, 0.7809, 0.1121], ["O", 0.418, 0.8009, 0.6518], ["Hf", 0.2203, 0.0775, 0.8418], ["O", 0.4135, 0.0569, 0.3015], ["Hf", 0.2874, 0.5453, 0.2338], ["O", 0.6106, 0.9443, 0.7379], ["O", 0.8493, 0.8032, 0.9488], ["O", 0.8052, 0.5475, 0.6107], ["Si", 0.863, 0.2512, 0.5675], ["O", 0.3499, 0.033, 0.7335], ["O", 0.248, 0.4295, 0.5758], ["Si", 0.6357, 0.0806, 0.708], ["O", 0.3253, 0.3902, 0.352], ["O", 0.1393, 0.2445, 0.4463], ["O", 0.7087, 0.8394, 0.5211], ["O", 0.9111, 0.062, 0.2446], ["O", 0.1227, 0.7313, 0.0452], ["O", 0.7188, 0.7145, 0.7841], ["O", 0.2967, 0.2457, 0.7399], ["Hf", 0.634, 0.4711, 0.5881], ["O", 0.1753, 0.0661, 0.3003], ["O", 0.5341, 0.4804, 0.01], ["Hf", 0.0923, 0.6875, 0.434], ["O", 0.6133, 0.4446, 0.7656], ["O", 0.6971, 0.0749, 0.5759], ["O", 0.7117, 0.4787, 0.4126], ["Si", 0.6308, 0.2237, 0.1016], ["O", 0.025, 0.3963, 0.9983], ["O", 0.125, 0.9153, 0.7857], ["Si", 0.3859, 0.156, 0.6692], ["O", 0.0992, 0.3977, 0.7686]]}, "structure_after_r2scan": {"lattice_angstrom": [[11.379, 0.403, -0.004], [0.403, 11.341, 0.086], [-0.004, 0.086, 11.219]], "sites_fractional": [["Hf", 0.1557, 0.2849, 0.6156], ["O", 0.9085, 0.8611, 0.7267], ["Hf", 0.2701, 0.8199, 0.0374], ["Si", 0.0286, 0.3196, 0.8744], ["Hf", 0.7531, 0.6651, 0.4372], ["O", 0.3272, 0.1828, 0.5258], ["O", 0.1105, 0.2072, 0.9216], ["Si", 0.8501, 0.7657, 0.8141], ["Si", 0.1604, 0.9624, 0.3933], ["O", 0.6038, 0.6476, 0.5497], ["Si", 0.0332, 0.6944, 0.1451], ["O", 0.5701, 0.3288, 0.1907], ["O", 0.5154, 0.1719, 0.6696], ["O", 0.6953, 0.1479, 0.8037], ["O", 0.4909, 0.551, 0.2297], ["O", 0.1241, 0.2704, 0.2049], ["O", 0.6312, 0.7046, 0.0471], ["Hf", 0.3916, 0.0651, 0.1019], ["O", 0.1141, 0.6199, 0.2479], ["O", 0.2355, 0.9909, 0.0235], ["O", 0.3382, 0.6962, 0.1574], ["Hf", 0.2162, 0.2935, 0.0584], ["O", 0.6905, 0.7242, 0.2737], ["Hf", 0.63, 0.595, 0.9002], ["Hf", 0.2809, 0.2089, 0.3459], ["O", 0.5494, 0.1192, 0.0649], ["Si", 0.4187, 0.9426, 0.3964], ["O", 0.4349, 0.8838, 0.106], ["O", 0.2658, 0.4522, 0.0927], ["O", 0.7419, 0.3185, 0.6268], ["O", 0.7825, 0.491, 0.9257], ["O", 0.0512, 0.0273, 0.4683], ["O", 0.9271, 0.6076, 0.1051], ["O", 0.9674, 0.3468, 0.5893], ["Hf", 0.9557, 0.5126, 0.6733], ["O", 0.7393, 0.9885, 0.3631], ["O", 0.4636, 0.4579, 0.5266], ["Si", 0.3292, 0.4689, 0.4787], ["Hf", 0.7254, 0.3124, 0.8309], ["O", 0.7136, 0.169, 0.2221], ["O", 0.0673, 0.6056, 0.5964], ["O", 0.3399, 0.2242, 0.1766], ["Hf", 0.5109, 0.7396, 0.1942], ["Hf", 0.8756, 0.4528, 0.0721], ["O", 0.5279, 0.9671, 0.4857], ["Hf", 0.5844, 0.789, 0.664], ["O", 0.1151, 0.1234, 0.6955], ["O", 0.5005, 0.6672, 0.7917], ["Hf", 0.0157, 0.9944, 0.6438], ["O", 0.2536, 0.665, 0.7426], ["O", 0.922, 0.6751, 0.4119], ["O", 0.8976, 0.1298, 0.6307], ["O", 0.4583, 0.8163, 0.3415], ["Si", 0.6721, 0.9653, 0.484], ["Si", 0.7884, 0.0363, 0.2386], ["O", 0.2898, 0.9478, 0.4594], ["O", 0.2691, 0.5954, 0.4203], ["O", 0.343, 0.8066, 0.8849], ["O", 0.9533, 0.6519, 0.7979], ["O", 0.7147, 0.4783, 0.1704], ["Si", 0.3692, 0.7351, 0.7636], ["O", 0.1374, 0.837, 0.3382], ["O", 0.7102, 0.2785, 0.0105], ["O", 0.8969, 0.3377, 0.2205], ["Si", 0.5728, 0.4683, 0.1425], ["Hf", 0.0958, 0.7473, 0.728], ["O", 0.852, 0.244, 0.4243], ["O", 0.3265, 0.1707, 0.9642], ["O", 0.9447, 0.8005, 0.1913], ["O", 0.8975, 0.2981, 0.8334], ["O", 0.7446, 0.9516, 0.1378], ["Hf", 0.0137, 0.1921, 0.3121], ["O", 0.0889, 0.8233, 0.5689], ["Hf", 0.7458, 0.3422, 0.3043], ["Hf", 0.7876, 0.7833, 0.1172], ["O", 0.4107, 0.8065, 0.6482], ["Hf", 0.2239, 0.0724, 0.843], ["O", 0.4077, 0.0527, 0.2992], ["Hf", 0.2895, 0.5458, 0.2313], ["O", 0.6037, 0.9457, 0.7369], ["O", 0.8422, 0.7993, 0.951], ["O", 0.8056, 0.5542, 0.5976], ["Si", 0.8628, 0.2552, 0.5713], ["O", 0.3518, 0.0299, 0.7289], ["O", 0.2388, 0.4246, 0.5737], ["Si", 0.6283, 0.0799, 0.703], ["O", 0.3237, 0.391, 0.3521], ["O", 0.1238, 0.2545, 0.4372], ["O", 0.7139, 0.8302, 0.5272], ["O", 0.9216, 0.0682, 0.24], ["O", 0.1198, 0.7346, 0.0404], ["O", 0.721, 0.7167, 0.7813], ["O", 0.2889, 0.2423, 0.7392], ["Hf", 0.6267, 0.4753, 0.5865], ["O", 0.1713, 0.0707, 0.2948], ["O", 0.5398, 0.4881, 0.0059], ["Hf", 0.093, 0.695, 0.4327], ["O", 0.6219, 0.456, 0.7682], ["O", 0.6988, 0.067, 0.5753], ["O", 0.7065, 0.4733, 0.4128], ["Si", 0.6299, 0.2168, 0.1068], ["O", 0.0296, 0.3956, 0.9974], ["O", 0.1259, 0.9134, 0.7865], ["Si", 0.3773, 0.153, 0.6623], ["O", 0.085, 0.3942, 0.7673]]}, "run_times": ["r²SCAN and HSE06 on the channel's crystal in our DFT code (8 atoms): 46 s on 16 vCPUs (Intel Xeon).", "melt, quench and vibrations of the glass with PET-MAD, 6 runs (105 atoms): 1,187 to 1,259 s each on 4 vCPUs (Intel Xeon).", "r²SCAN relaxation of the glass in our DFT code, 6 runs (105 atoms): 178 to 429 s each on 16 vCPUs (AMD EPYC, Intel Xeon).", "levels of the glass in our DFT code, once with HSE06 and twice with dielectric-dependent PBE0, 6 runs (105 atoms): 356 to 573 s each on 16 vCPUs (AMD EPYC, Intel Xeon).", "melt and quench of the insulator on the channel with PET-MAD, 10 runs (235 atoms): 519 to 1,441 s each on 16 vCPUs (AMD EPYC, Intel Xeon).", "r²SCAN relaxation of the stack in our DFT code, 10 runs (235 atoms): 245 to 468 s each on 16 vCPUs (AMD EPYC, Intel Xeon)."]}